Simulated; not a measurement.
{"formula": "Ag3InCl7", "space_group": "Cm", "property": "plasma frequency and Fermi velocity", "method": {"name": "r²SCAN+rVV10", "program": "The DFT code and BoltzTraP2 26.3.1", "known_error": "In our tests on 28 metals, its plasma frequencies missed the measured ones by 13% in the median and were mostly too high, most of all in the magnets Fe and FeSn, at 1.7 and 2.6 times the measured."}, "notes": ["BoltzTraP2 interpolated the bands from 582 irreducible k-points. The sums over the Fermi surface are at 300 K, without spin–orbit coupling. The plasma frequency is Drude's, unscreened. All electrons are taken to have one mean free path λ, which isn't calculated. Correlations that make electrons heavier are left out."], "caution": "The crystal's structure or ground state is in some doubt; see the notes after the results.", "values": {"plasma_frequency_eV": 1.55, "rms_fermi_velocity_1e5_m_per_s": 2.43, "resistivity_times_mean_free_path_1e-16_ohm_m2": 57.2, "lowest_plasma_frequency_eV": 0.38, "highest_plasma_frequency_eV": 2.51, "resistivity_times_mean_free_path_along_best_axis_1e-16_ohm_m2": 23.9, "resistivity_times_mean_free_path_along_worst_axis_1e-16_ohm_m2": 419}, "structure": {"cell": {"a": 9.96, "b": 8.562, "c": 7.244, "beta": 115.8}, "sites": [["Ag", "2a", 0, 0, 0], ["Ag", "4b", 0.1116, 0.2385, 0.5543], ["In", "2a", 0.4717, 0, 0.867], ["Cl", "2a", 0.2244, 0, 0.8776], ["Cl", "2a", 0.7016, 0, 0.7465], ["Cl", "2a", 0.986, 0, 0.3513], ["Cl", "4b", 0.3708, 0.2009, 0.5745], ["Cl", "4b", 0.5906, 0.2073, 0.1131]], "relaxed_in": "r²SCAN+rVV10", "starting_structure": "a calculated one from the Alexandria database"}, "ground_state": {"method": "r²SCAN+rVV10", "program": "dft", "energy_above_hull_meV_per_atom": 66, "magnetic_order": "none"}, "notes_on_the_results": {"notes": ["The plasma frequency is 2.51 eV along a, 0.87 along b and 0.38 normal to the ab plane, with a root mean square of 1.55. On their own k-mesh, these sums have 0.39 states per eV and atom at the Fermi level.", "The resistivity times λ is 23.9 × 10⁻¹⁶ Ω m² along a, 122 along b and 419 normal to the ab plane, with a harmonic mean of 57.2.", "The remaining notes are on the crystal's structure and ground state.", "The crystal's relaxation moved far from the starting structure.", "The ground state's Fermi level lies about 0.5 eV below a gap of about 1.9 eV, with 1 hole between them for every 11 atoms.", "By the formula's charges, there are holes on its Ag or its anions, which r²SCAN+rVV10 may spread too far. So the real crystal may have moments or a gap, as most other salts with such holes do in our calculations."]}, "run_times": {"this_property": ["r²SCAN+rVV10 single point with band energies, 5 runs (11 atoms, 175 k-points): from 26 s (bands at 222 k-points) to 49 s (bands at 582 k-points) on 16 vCPUs (Intel Xeon), summing to 3.1 min.", "BoltzTraP2, band interpolation and Boltzmann transport, 3 runs (11 atoms, 3 bands): from 2 s (88 irreducible k-points) to 3 s (582 irreducible k-points) on 4 vCPUs (AMD EPYC), summing to 8 s.", "Together these used 50 vCPU-minutes."]}}